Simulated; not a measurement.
{"formula": "Hf3Mn4Ge4", "space_group": "Immm", "property": "altermagnetism and spin splitting", "method": {"name": "r²SCAN", "program": "dft", "known_error": "Its classing of a given order agreed with a second analysis for all 137 antiferromagnets in our tests, so it is as sure as the calculated order and structure."}, "notes": ["The values leave out spin–orbit coupling.", "The remaining notes are on the crystal's structure and ground state.", "r²SCAN can give a metal moments that are too large, or that the real one lacks, and can choose the wrong order.", "r²SCAN's large moments on Mn made several metals' volumes over 5% too large in our tests."], "values": {"is_altermagnet": false, "largest_spin_moment_within_a_sphere_μB": 3.14, "best_other_order_less_best_altermagnet_meV_per_magnetic_atom": -26}, "structure": {"cell": {"a": 3.874, "b": 6.957, "c": 13.229}, "sites": [["Hf", "2a", 0, 0, 0], ["Hf", "4j", 0.5, 0, 0.3776], ["Mn", "8l", 0, 0.3046, 0.3256], ["Ge", "4h", 0, 0.1955, 0.5], ["Ge", "4i", 0, 0, 0.2204]], "relaxed_in": "r²SCAN", "starting_structure": "a calculated one from the Open Quantum Materials Database"}, "ground_state": {"method": "r²SCAN", "program": "dft", "energy_above_hull_meV_per_atom": 71, "magnetic_order": "antiferromagnetic"}, "notes_on_the_results": {"notes": ["In the calculated order, spins are parallel out to 2.72 Å, and opposed in all of the Mn–Mn pairs at 2.89 Å and in none at 3.87 Å. The real crystal's pattern can be another.", "It isn't an altermagnet, since a translation takes one spin's atoms to the other's, which makes the two spins' bands the same at every k-point. Of the orders that were searched, the best altermagnet lies 26 meV per Mn higher. That compares the best order of each sort on the structure and k-points of the search's rougher runs, and so leaves out what each gains by relaxing."]}}